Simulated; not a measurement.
{"what": "the C 1s, Ti 2p, Ta 4f and N 1s XPS lines at a defect", "defect": "C in place of O", "place": "in the electrode's outer plane at interface 1", "stack": "amorphous Ta₂O₅ between TiN(001) electrodes with 5.2 more O per nm²", "series": ["XPS lines: Impurities in place of O at interface 1, in a stack of amorphous Ta₂O₅ between TiN(001) electrodes with 5.2 more O per nm², by the element"], "model": "The clean cell has 282 atoms and an area of 116 Å², with sides of 10.8 and 10.8 Å. It repeats the electrode and the oxide with no vacuum, so it's a shorted capacitor with two interfaces, whose outer planes of metal are 21.3 Å apart. The electrode is 5 atomic planes of rock-salt TiN(001). It has r²SCAN's lattice. The oxide has 6 O atoms beyond its formula for each interface. So thin a glass lies partly in layers along the electrodes. The learned potential PET-MAD melted the oxide and cooled it over 19 ps to its bulk's density, with springs that kept the electrode whole and the layers from mixing. r²SCAN took the lowest of 3 such stacks, tried 28 local disturbances on it (none of the last round lowered it by over 0.06 eV), and relaxed its atoms and period. It is one model, and a real interface has many structures. A barrier comes from a straight line through the oxide's inner potentials, extended towards the metal, though in a glass they can bend. ", "method": "XPS binding energies by ΔSCF in VASP 6.6.1, with plane waves to 420 eV and PAW potentials, in the meta-GGA r²SCAN, the meta-GGA LAK and the GGA PBEsol, each self-consistent. A binding energy is the total energy with one core electron taken from one atom, less the ground state's, with the atoms held. The valence electrons relax about the hole. The hole is spherical and has no spin, and the other core electrons are frozen, so there are no multiplets, spin–orbit splittings, satellites or widths. The structures were relaxed beforehand in our DFT code's r²SCAN. The runs have the one k-point (¼, ¼, 0), 0.2 eV of Gaussian smearing and no spin. The electron goes to the Fermi level, so the cell stays neutral. The hole's periodic images are removed by this study's own model of a Gaussian charge between grounded plates, with the oxide's calculated optical permittivity. The metal's electrons screen the hole, partly on its own atom, whose gain is counted in the bands within about 1 eV of the Fermi level. Holes are made only in the metal and within about 5.5 Å of it, since in so small a cell a further one and its images can pull the oxide's conduction band down to the Fermi level. The defect has the lowest form that a search found near its site, from starts that were built by rule or proposed by learned potentials. It's named as it was built, and its bonds show what it became. Only a few of the added and near atoms have a hole. Most near ones were picked for a bond to an added atom or for the largest change of their potential in our DFT code, so they aren't typical. The Fermi level sets its charge. Its own images are removed by that model too, with the static permittivity and a charge that is fitted to the far atoms' levels. The PAW files are C, N, O, Ta_sv_GW and Ti_sv. Where mixing didn't settle, a run went on by direct minimisation, and any error from FEXCP is that first try's.", "known_errors": "Against measurements, this study's HSE06 values (r²SCAN's at metals) were off on average by 0.32 eV (28.4%) in 55 shifts of atoms at interfaces or defects (with the right sign in 50 of the 51 of 0.3 eV or more), 0.33 eV (12.1%) in 16 shifts between layers (with the right sign in 16 of the 16 of 0.3 eV or more) and 0.42 eV (42% of a typical shift of 1 eV) in 38 lines counted from another element's or from a metal's Fermi level. Our marks are 25% with nine right signs in ten for each of the first two groups, and 0.5 eV for the third. By those, the first misses. Without GeO₂'s values, whose miss led us to change Ge's PAW file, the first group was 0.29 eV (26.6%) off, and the first misses. 49 more measured values have no calculated one. A measured peak's assignment to a bonding is itself often inferred, and some were measured on another shell, as Ga's and Ge's 3d. As a test of the frozen core, HSE06's shifts between gas molecules were set against all-electron ΔSCF in PySCF: C 1s was, on average over 6 shifts, 0.09 eV (2%) off, mostly too large; Ti 2p was, in one shift, 0.29 eV (7%) too large; Ta 4f was, in one shift, 0.02 eV (1%) too small; N 1s was, on average over 5 shifts, 0.07 eV (2%) off. The oxide's binding energies include this model's interface dipole, and are probably too high: against 18 measurements, such stacks' barriers for electrons in our DFT code's HSE06 were 0.8 eV off on average (25%) with oxidised interfaces and 1.3 eV (42%) with stoichiometric ones, mostly too low. In r²SCAN, in two stacks on Ru, a 4 × 4 mesh of k-points lowered the metal's line by 0.12 to 0.13 eV, which can be most of a metal atom's shift, and six of the oxide's by up to 0.06 eV (6% of a shift of 1 eV). In four stacks, twice the area moved eight of the oxide's lines by −0.07 to +0.12 eV. It raised most those whose hole draws part of an electron into the oxide, as happens where the barrier is low. ", "notes": ["With the defect, N114 lies 1.8 Å from its own site in the clean stack; C283 lies 2.4 Å from the site of O234, on which it was put; the added C283 has taken the site of N114; 5 bonds beyond the defect's own atoms have formed or broken, so the changes include a rearrangement of the stack.", "No value is given where the hole and its periodic images pull an empty level of the oxide down to the Fermi level, and so draw electrons from the metal, which sudden photoemission need not do. That is so in r²SCAN, LAK and PBEsol for Ta149 in the clean stack, Ta157 in the clean stack and Ta157 with the defect.", "A hole within 3.5 Å of the metal can take much of an electron from it. Its value is then that of this well-screened state, which lies up to about 1 eV under the poorly screened one, may hold only part of the line's intensity, and doesn't count in a mean line. That is so in r²SCAN, LAK and PBEsol for Ta224 in the clean stack."], "conventions": "A shift is positive where the binding energy is higher, and counts from a layer's mean line in the clean stack: Ti 2p and N 1s from that of the electrode and Ta 4f from that of the amorphous Ta₂O₅. A mean line is that of the layer's regular inner atoms, with their mean initial state and the mean screening of up to three of them. In the oxide they are those 3 to 5.5 Å from the metal, which screens them more than it would a thick film, and so unevenly that this zero is uncertain by a few tenths of an eV. A shift's initial-state part is that of the core's Kohn–Sham level in the ground state, and its final-state part is the rest, which comes from how the hole is screened. Each binding energy is calculated as a difference from the same line in a gas, and put on an absolute scale by the measured C 1s at 290.91 eV in CH₄ (as given in Huang, J. Chem. Theory Comput., 20, 7990, 2024), Ti 2p₃/₂ at 465.4 eV in TiCl₄ (as given in Kahk, Faraday Discuss., 236, 364, 2022) and N 1s at 405.56 eV in NH₃ (as given in Huang, J. Chem. Theory Comput., 20, 7990, 2024). A shift uses no measured value. Bader charges are our DFT code's, in r²SCAN, without the hole. Atoms keep their numbers in the clean stack. A depth counts from the plane that divides two layers, which an interface's own atoms can lie on either side of. Added atoms follow the last. A change is an atom's binding energy with the defect, less its own in the clean stack. Places in Å count from the defect's centre, with z across the layers.", "mean_lines_of_the_clean_stack": [{"line": "Ti 2p", "layer": "electrode", "inner_atoms": 13, "of_which_a_hole_counts_in_the_mean": 1, "shift_eV": "the zero", "Ti 2p₃/₂ binding energy from the Fermi level, eV": {"r²SCAN": 455.05, "LAK": 454.92, "PBEsol": 455.5}, "standard_deviation_of_their_initial_state_shifts_in_PBEsol_eV": 0.02}, {"line": "N 1s", "layer": "electrode", "inner_atoms": 13, "of_which_a_hole_counts_in_the_mean": 1, "shift_eV": "the zero", "N 1s binding energy from the Fermi level, eV": {"r²SCAN": 397.26, "LAK": 397.21, "PBEsol": 397.47}, "standard_deviation_of_their_initial_state_shifts_in_PBEsol_eV": 0.02}, {"line": "Ta 4f", "layer": "amorphous Ta₂O₅", "inner_atoms": 14, "of_which_a_hole_counts_in_the_mean": 1, "shift_eV": "the zero", "standard_deviation_of_their_initial_state_shifts_in_PBEsol_eV": 0.29, "part of the line that is screening by the other layers, in the continuum model, eV": -0.37}], "the_same_atoms_in_the_clean_stack": [{"atom": "Ti126", "place": "in the electrode's outer plane at interface 1", "bonds_angstrom": {"O234": 1.838, "N114": 2.108, "N115": 2.134, "N122": 2.143, "N106": 2.166, "N92": 2.279}, "bader_charge": 2.07, "Ti 2p shift, eV": {"r²SCAN": 1.04, "LAK": 1.11, "PBEsol": 0.87}, "parts_of_PBEsol's_shift_eV": {"initial_state": 0.7, "final_state": 0.17}, "Ti 2p₃/₂ binding energy from the Fermi level, eV": {"r²SCAN": 456.09, "LAK": 456.03, "PBEsol": 456.37}}, {"atom": "Ta157", "place": "3.8 Å into the amorphous Ta₂O₅ from the electrode's outer plane at interface 1", "bonds_angstrom": {"O185": 1.866, "O234": 1.887, "O268": 1.894, "O209": 1.935, "O181": 2.024}, "bader_charge": 3.02}, {"atom": "N114", "place": "in the electrode's outer plane at interface 1", "bonds_angstrom": {"Ti96": 2.034, "Ti118": 2.099, "Ti126": 2.108, "Ti125": 2.182, "Ti119": 2.211}, "bader_charge": -1.65, "N 1s shift, eV": {"r²SCAN": -0.97, "LAK": -1.01, "PBEsol": -0.93}, "parts_of_PBEsol's_shift_eV": {"initial_state": -0.81, "final_state": -0.12}, "N 1s binding energy from the Fermi level, eV": {"r²SCAN": 396.29, "LAK": 396.2, "PBEsol": 396.54}}], "with_the_defect": [{"place": "in the electrode's outer plane at interface 1", "new_bonds_angstrom": {"Ti96–C283": 2.23, "N114–Ta157": 2.21, "N114–C283": 1.39, "Ti118–C283": 2.26, "Ti119–C283": 2.15, "Ti125–C283": 2.22, "O222–Ta228": 2.29}, "broken_bonds_angstrom": {"Ti96–N114": 3.47, "N114–Ti118": 3.28, "N114–Ti125": 2.74}, "atoms_with_a_hole": [{"atom": "C283", "which": "added", "place": "in the electrode's outer plane at interface 1", "bonds_angstrom": {"N114": 1.393, "Ti119": 2.146, "Ti125": 2.223, "Ti96": 2.228, "Ti118": 2.255}, "bader_charge": -0.84, "C 1s binding energy from the Fermi level, eV": {"r²SCAN": 283.54, "LAK": 283.5, "PBEsol": 283.81}}, {"atom": "Ti126", "which": "2.2 Å from the defect's centre", "place": "in the electrode's outer plane at interface 1", "bonds_angstrom": {"N114": 1.985, "N106": 2.037, "N92": 2.092, "N122": 2.146, "N115": 2.163}, "bader_charge": 1.94, "Ti 2p shift, eV": {"r²SCAN": 0.51, "LAK": 0.56, "PBEsol": 0.37}, "parts_of_PBEsol's_shift_eV": {"initial_state": 0.21, "final_state": 0.16}, "Ti 2p₃/₂ binding energy from the Fermi level, eV": {"r²SCAN": 455.56, "LAK": 455.48, "PBEsol": 455.87}, "change_eV": {"r²SCAN": -0.53, "LAK": -0.55, "PBEsol": -0.5}, "parts_of_PBEsol's_change_eV": {"initial_state": -0.5, "final_state": 0.0}}, {"atom": "Ta157", "which": "3.5 Å from the defect's centre", "place": "3.5 Å into the amorphous Ta₂O₅ from the electrode's outer plane at interface 1", "bonds_angstrom": {"O185": 1.848, "O268": 1.875, "O209": 1.976, "O181": 2.007, "N114": 2.208}, "bader_charge": 2.97}, {"atom": "N114", "which": "bonded to the added C", "place": "1.4 Å outside the electrode's outer plane at interface 1", "bonds_angstrom": {"C283": 1.393, "Ti126": 1.985, "Ta157": 2.208, "Ti119": 2.275}, "bader_charge": -1.39, "N 1s shift, eV": {"r²SCAN": -0.04, "LAK": -0.05, "PBEsol": -0.05}, "parts_of_PBEsol's_shift_eV": {"initial_state": -0.1, "final_state": 0.05}, "N 1s binding energy from the Fermi level, eV": {"r²SCAN": 397.23, "LAK": 397.16, "PBEsol": 397.43}, "change_eV": {"r²SCAN": 0.94, "LAK": 0.96, "PBEsol": 0.88}, "parts_of_PBEsol's_change_eV": {"initial_state": 0.71, "final_state": 0.17}}], "near_atoms_angstrom": {"C283": [0.0, 0.0, 0.0], "N114": [-0.78, 0.02, 1.15], "Ti119": [-0.43, 2.09, 0.26], "Ti126": [-2.17, -0.43, -0.19], "Ti125": [0.57, -2.14, 0.14], "Ti96": [-0.01, -0.01, -2.23], "Ti118": [2.2, 0.48, -0.14], "O212": [1.08, -1.95, 1.92], "O252": [2.45, 0.38, 1.66], "N108": [1.65, 2.48, -0.34], "N122": [-1.66, -2.51, -0.25], "N115": [-2.55, 1.7, -0.23], "N113": [2.55, -1.7, -0.33], "N92": [-2.07, -0.42, -2.28], "N91": [0.43, -2.08, -2.31], "N84": [2.07, 0.4, -2.33], "N85": [-0.42, 2.06, -2.35], "Ta157": [-1.26, 0.13, 3.31]}, "PBEsol's initial-state changes of the near atoms' lines, with no hole, eV": {"N114 1s": 0.71, "Ti119 2p": -0.05, "Ti126 2p": -0.5, "Ti125 2p": 0.0, "Ti96 2p": 0.18, "Ti118 2p": -0.05, "O212 1s": 0.01, "O252 1s": 0.13, "N108 1s": -0.02, "N122 1s": -0.04, "N115 1s": 0.03, "N113 1s": -0.01, "N92 1s": 0.13, "N91 1s": -0.02, "N84 1s": 0.08, "N85 1s": 0.02}}], "agreement_of_the_functionals_on_the_changes": {"margin": 0.1, "all methods": {"on_each_atom's_sign": {"agree": 2, "disagree": 0}, "on_each_pair's_order": {"agree": 1, "disagree": 0}}, "LAK against r²SCAN": {"on_each_atom's_sign": {"agree": 2, "disagree": 0}, "on_each_pair's_order": {"agree": 1, "disagree": 0}, "mean_difference": 0.0, "mean_absolute_difference_as_percent_of_the_mean_size": 2.7, "mean_absolute_difference_in_changes_between_atoms_as_percent_of_their_mean_size": 2.7}, "PBEsol against r²SCAN": {"on_each_atom's_sign": {"agree": 2, "disagree": 0}, "on_each_pair's_order": {"agree": 1, "disagree": 0}, "mean_difference": -0.015, "mean_absolute_difference_as_percent_of_the_mean_size": 6.1, "mean_absolute_difference_in_changes_between_atoms_as_percent_of_their_mean_size": 6.1}}, "median minutes for one hole on 32 CPUs, with each functional starting from the last one's orbitals": {"PBEsol": 14.9, "r²SCAN": 14.4, "LAK": 19.5}, "run_times": ["single points of the ground state in VASP, in PBEsol, then r²SCAN, then LAK, 2 runs (282 atoms): 2,340 to 6,341 s each on 32 vCPUs (AMD EPYC, Intel Xeon).", "single points with a core hole in VASP, in PBEsol, then r²SCAN, then LAK, 12 runs (282 atoms): 1,458 to 5,085 s each on 32 vCPUs (AMD EPYC, Intel Xeon)."]}